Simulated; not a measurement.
{"formula": "Sn2S3", "space_group": "Pnma", "property": "Seebeck coefficient against doping and temperature", "of": {"carriers": "electrons"}, "method": {"name": "Boltzmann equation at a constant relaxation time, on HSE06's bands with spin–orbit coupling, as our own script fitted them to its levels and r²SCAN's", "program": "The DFT code and BoltzTraP2 26.3.1", "known_error": "In our tests on 16 doped crystals with gaps under 1 eV in r²SCAN, it missed 66 measured coefficients by 20 μV/K in the median, and nine in ten by under 70. Our checks add no k-points between the lines that a note describes, so a value can occasionally be off by several times what they show, above all where many bands cross near an edge, as in a supercell."}, "notes": ["Each mass is that of one parabolic band with as many electrons and the same conductivity or Seebeck coefficient. Those are of the electrons alone, and count the undoped crystal's own among them.", "The values without an axis are for grains of all orientations side by side.", "While one sign of carrier conducts, the coefficient depends on how the relaxation time changes with energy, and not on its length. The second set of values has scattering in proportion to the density of states, which in doped crystals missed measurements by more, nearly always falling short, and sometimes had the wrong sign.", "The highest power factor is sought among the dopings of 10¹⁷ to 10²¹ per cm³ that give the coefficient the carriers' own sign, and leave the Fermi level within 0.5 eV of the gap.", "Doping only moves the Fermi level in the static crystal's bands, which is crude at 10²¹ per cm³. Phonon drag and polarons are left out, and whether the crystal can be so doped or so heated isn't calculated."], "caution": "Some of these results are doubtful; see the notes after them.", "structure": {"cell": {"a": 8.974, "b": 3.758, "c": 14.084}, "sites": [["Sn", "4c", 0.0213, 0.25, 0.1682], ["Sn", "4c", 0.163, 0.25, 0.5517], ["S", "4c", 0.0199, 0.25, 0.3935], ["S", "4c", 0.1633, 0.25, 0.996], ["S", "4c", 0.2844, 0.25, 0.7122]], "relaxed_in": "r²SCAN+rVV10", "starting_structure": "a measured one from the Crystallography Open Database"}, "values": {"net_doping_per_cm3": [1e+18, 1e+19, 1e+20, 1e+21], "seebeck_coefficient_microvolt_per_K": {"300 K": [-611, -413, -217, -52], "600 K": [-676, -478, -280, -92], "900 K": [-692, -511, -313, -117]}, "seebeck_coefficient_with_scattering_by_density_of_states_microvolt_per_K": {"300 K": [-577, -380, -192, -44], "600 K": [-654, -455, -259, -77], "900 K": [-657, -490, -293, -98]}, "seebeck_coefficient_by_axis_microvolt_per_K": {"a": {"300 K": [-610, -412, -221, -63], "600 K": [-690, -492, -295, -107], "900 K": [-652, -527, -330, -132]}, "b": {"300 K": [-629, -430, -229, -56], "600 K": [-687, -488, -290, -97], "900 K": [-705, -520, -322, -125]}, "c": {"300 K": [-596, -398, -204, -43], "600 K": [-662, -463, -266, -78], "900 K": [-689, -495, -297, -100]}}, "conductivity_over_relaxation_time_1e18_per_ohm_m_s": {"300 K": [0.045, 0.45, 4.6, 41], "600 K": [0.043, 0.43, 4.3, 38], "900 K": [0.041, 0.4, 3.9, 35]}, "conductivity_over_relaxation_time_by_axis_1e18_per_ohm_m_s": {"a": {"300 K": [0.014, 0.14, 1.4, 15], "600 K": [0.014, 0.14, 1.4, 15], "900 K": [0.015, 0.14, 1.4, 14]}, "b": {"300 K": [0.057, 0.57, 6.0, 61], "600 K": [0.06, 0.6, 6.0, 58], "900 K": [0.059, 0.58, 5.7, 54]}, "c": {"300 K": [0.065, 0.65, 6.3, 47], "600 K": [0.055, 0.55, 5.3, 43], "900 K": [0.048, 0.47, 4.6, 37]}}, "undoped_seebeck_coefficient_microvolt_per_K": {"600 K": -233, "900 K": -163}, "undoped_seebeck_coefficient_with_scattering_by_density_of_states_microvolt_per_K": {"600 K": 174, "900 K": 118}, "undoped_seebeck_coefficient_by_axis_microvolt_per_K": {"a": {"600 K": 654, "900 K": 429}, "b": {"600 K": -420, "900 K": -281}, "c": {"600 K": -878, "900 K": -631}}, "undoped_conductivity_over_relaxation_time_1e18_per_ohm_m_s": {"600 K": 9.1e-05, "900 K": 0.008}, "undoped_conductivity_over_relaxation_time_by_axis_1e18_per_ohm_m_s": {"a": {"600 K": 8.1e-05, "900 K": 0.0071}, "b": {"600 K": 0.00011, "900 K": 0.01}, "c": {"600 K": 8e-05, "900 K": 0.0064}}, "undoped_carriers_of_each_sign_per_cm3": {"600 K": 1200000000000000.0, "900 K": 1.2e+17}, "fermi_level_above_the_conduction_band_bottom_eV": {"300 K": [-0.12, -0.06, 0.01, 0.15], "600 K": [-0.29, -0.17, -0.04, 0.14], "900 K": [-0.47, -0.3, -0.11, 0.12]}, "conductivity_mass_in_electron_masses": {"300 K": [0.62, 0.62, 0.62, 0.69], "600 K": [0.65, 0.66, 0.66, 0.73], "900 K": [0.71, 0.71, 0.72, 0.8]}, "seebeck_mass_in_electron_masses": {"300 K": [2.5, 2.5, 2.4, 1.8], "600 K": [2.1, 2.1, 2.0, 1.6], "900 K": [1.8, 1.8, 1.8, 1.5]}, "highest_power_factor_over_relaxation_time_1e10_W_per_m_K2_s": {"300 K": 23, "600 K": 44, "900 K": 58}, "doping_at_that_power_factor_per_cm3": {"300 K": 2e+20, "600 K": 4e+20, "900 K": 5e+20}, "seebeck_coefficient_at_that_power_factor_microvolt_per_K": {"300 K": -160, "600 K": -170, "900 K": -178}, "gap_of_these_bands_eV": 1.23}, "ground_state": {"method": "r²SCAN+rVV10", "program": "dft", "energy_above_hull_meV_per_atom": 0, "magnetic_order": "none"}, "notes_on_the_results": {"notes": ["The bands are r²SCAN's, corrected by a fit to HSE06's own levels at 36 k-points. Near the edges the fit misses a point that is left out of it by about 3 meV, on average.", "The bands have a gap of 1.23 eV, against a gap of 0.84 eV in r²SCAN with spin–orbit coupling.", "The sums count the calculated bands' states within 1.2 eV of the band edges, with BoltzTraP2's limit on the Fermi function's argument (fd._FD_XMAX) set to 60. For the second set, our script finds the mean squared velocity at each energy in bins of 0.005 meV, on up to eight randomly shifted k-meshes.", "BoltzTraP2 interpolated the bands from 969 k-points that symmetry leaves distinct, and misses further points near the edges by about 1 meV. The crystal's lattice planes lie up to 14.1 Å apart, so each k-point near a band edge was put on a line of 16 across the zone, at right angles to those planes. As a check, the sums were repeated with lines of half as many, and with a Fourier series that is smoother from one line to the next, each time with other random shifts. That changes the given tables of Seebeck coefficients and conductivities by 2% or less, with a coefficient's size taken as at least 86 μV/K and at most 500.", "The undoped crystal's own electrons and holes change the coefficient by 10 μV/K or more up to 10¹⁸ per cm³ at 900 K, and the second set's often at heavier doping and lower temperature too. Those values hang on the gap, and on giving electrons and holes the same relaxation time.", "The undoped values hang on the gap, and the coefficient above all on the assumption that electrons and holes have the same relaxation time. At 600 and 900 K the two sets disagree even in its sign, so the bands alone don't settle it. At 600 K they hold only for a perfect crystal, since a real one's defects can outnumber so few carriers. At 300 K so few carriers cross the gap that they aren't given.", "The remaining notes are on the crystal's structure and ground state.", "At its size, the gap in r²SCAN+rVV10 is typically 20 to 40% too narrow, by our tests, and can be under half the real one."]}, "run_times": {"this_property": ["r²SCAN single point, 2 runs (20 atoms): 13 s (20 k-points) and 23 s (84 k-points) on 4 vCPUs (AMD EPYC).", "r²SCAN single point with band energies, 3 runs (20 atoms, 48 k-points): from 8 s (bands at 18 k-points) to 13 s (bands at 75 k-points) on 16 vCPUs (AMD EPYC), summing to 31 s.", "r²SCAN single point with band energies (20 atoms, 48 k-points, bands at 5 k-points): 23 s on 4 vCPUs (AMD EPYC).", "r²SCAN+SOC single point with band energies, 17 runs (20 atoms, 42 k-points): from 18 s (bands at 6 k-points) to 13 min (bands at 81 k-points) on 16 vCPUs, summing to 36 min.", "Gaussian-process model of a hybrid's correction to the bands, 3 runs: 1 to 2 s each on 4 vCPUs (AMD EPYC), summing to 4 s.", "HSE06+SOC single point with band energies, 4 runs (20 atoms, 10 k-points, light settings): from 97 s (bands at 6 k-points) to 2.0 min (bands at 9 k-points) on 32 vCPUs (AMD EPYC), summing to 7.3 min.", "BoltzTraP2, band interpolation and Boltzmann transport, 3 runs (20 atoms, 9 bands): from 19 s to 24 s (both of those: 969 irreducible k-points) on 4 vCPUs (AMD EPYC), summing to 65 s.", "Together these used 14 vCPU-hours."]}}